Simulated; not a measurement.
{"formula": "VNi9Ga2", "space_group": "P4/mmm", "property": "Bader charges", "method": {"name": "r²SCAN, with Bader's analysis of the density", "program": "our DFT code", "known_error": "In our tests on over 100 crystals, our DFT code's and VASP's mean charges of an element differed by 0.01 e in the median, and by about 0.3 e at most, in perchlorates, where our DFT code's match a calculation with all the electrons."}, "notes": ["Sites are numbered by element in the order of the structure's list, and are given only where an element's atoms differ by 0.05 e or more.", "A Bader charge is not an oxidation state: in a salt it's usually smaller, and in an alloy it also counts how the atoms share the space.", "Our own script averages the atoms' charges, and gives any maximum of the density on a bond between two like atoms of a non-metal or metalloid to those atoms.", "Electrons between the atoms, as in an electride, count as an atom's unless the density has a maximum there."], "caution": "The crystal's structure or ground state is in some doubt; see the notes after the results.", "structure": {"cell": {"a": 3.535, "c": 10.528}, "sites": [["V", "1a", 0, 0, 0], ["Ni", "1c", 0.5, 0.5, 0], ["Ni", "2e", 0, 0.5, 0.5], ["Ni", "2h", 0.5, 0.5, 0.3321], ["Ni", "4i", 0, 0.5, 0.1623], ["Ga", "2g", 0, 0, 0.3342]], "relaxed_in": "r²SCAN", "starting_structure": "a calculated one, made by putting other elements into a structure from the Materials Project or the Crystallography Open Database and relaxing it with the learned potential PET-OMat"}, "values": {"mean_charges_e": {"V": 1.17, "Ni": -0.23, "Ga": 0.45}, "charges_of_unlike_sites_e": {"Ni1": -0.35, "Ni2": -0.16, "Ni3": -0.16, "Ni4": -0.27}, "mean_basin_volumes_Å3": {"V": 9.0, "Ni": 11.2, "Ga": 11.0}}, "ground_state": {"method": "r²SCAN", "program": "our DFT code", "energy_above_hull_meV_per_atom": 0, "magnetic_order": "ferrimagnetic", "kind_of_order_is_decided_in_this_method": false}, "notes_on_the_results": {"notes": ["The remaining notes are on the crystal's structure and ground state.", "The magnetic order is undecided, since the lowest states are too close to rank with confidence. DFT often gives a metal weak moments that the real one lacks, so this one's may not be real."]}, "run_times": {"this_property": ["Our DFT code, r²SCAN single point with Bader charges (12 atoms, 784 k-points, spin-polarised): 56 s on 16 vCPUs (AMD EPYC)."]}}